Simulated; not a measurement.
{"formula": "La2Ni3Ru", "space_group": "R-3m", "property": "optical response and colour of a metal", "method": {"name": "r²SCAN", "program": "dft", "known_error": "In our tests on 21 metals, its reflectance near 633 nm missed the measured one by 4 percentage points in the median, but by 19 to 28 in copper, TiN and AuAl₂, and in an earlier test by 38 in VN."}, "notes": ["The spectrum is that of independent particles, without local fields or spin–orbit coupling. The free electrons' damping isn't calculated, but taken as 0.1 eV. The transitions between bands are smeared by 0.1 eV, and their lifetimes, which would smooth peaks and dips, are left out.", "A reflectance is a flat surface's at normal incidence, and the colour is that of its mirror reflection in daylight. They and ε are means over polarisations. The film is free-standing and has that mean ε, and the sunlight is AM1.5G. The sphere is far smaller than the wavelength, and a value for a range is a mean over photon energy. The dip is the lowest clear local minimum from 390 to 750 nm, and its place is only rough.", "r²SCAN misplaces the f levels of La, so the transitions from or to them are unreliable.", "The lowest plasmon is taken as the first energy at which ε₁ rises through zero with an ε₂ under 2, or under 5 if that zero is sharp. The strongest peak of energy loss can lie far higher. Over 8 eV ε₁ often grazes zero, so the plasmon can be many eV wide, and another zero could have counted. Its energy hasn't been tested against measurement."], "values": {"unscreened_plasma_energy_of_free_electrons_eV": 3.25, "least_unscreened_plasma_energy_over_polarisations_eV": 3.09, "polarisation_of_plasmon_and_onset": "along c", "lowest_plasmon_eV": 10.1, "interband_onset_eV": null, "reflectance_percent": {"450 nm": 57, "550 nm": 53, "633 nm": 59, "650 nm": 60}, "permittivity_at_633_nm": {"ε1": -3.2, "ε2": 24}, "dip_in_reflectance": {"wavelength_nm": 520, "reflectance_percent": 53}, "interband_ε2": {"0.5 eV": 61, "0.75 eV": 49, "1 eV": 44, "1.25 eV": 45, "1.5 eV": 42, "2 eV": 23, "3 eV": 20, "5 eV": 9.1}, "plasmonic_quality_−ε1/ε2_at_633_nm": 0.13, "colour_CIELAB": {"L*": 79, "a*": 5, "b*": -2, "C*": 5}, "sunlight_absorbed_by_an_opaque_piece_percent": 39, "daylight_through_a_10_nm_film_percent": 20, "width_of_hyperbolic_range_eV": 0.0, "absorption_of_a_small_sphere_in_water_um2_per_um3": {"400 to 700 nm": 11, "700 to 1350 nm": 3.4}, "mean_interband_ε2_from_800_to_2500_nm": 47}, "structure": {"cell": {"a": 5.142, "c": 13.176}, "sites": [["La", "6c", 0, 0, 0.3755], ["Ni", "9d", 0.5, 0, 0.5], ["Ru", "3a", 0, 0, 0]], "relaxed_in": "r²SCAN", "starting_structure": "a guess, made by putting other elements into another crystal's structure, and relaxing or resizing it with learned potentials"}, "ground_state": {"method": "r²SCAN", "program": "dft", "energy_above_hull_meV_per_atom": 11, "magnetic_order": "none"}, "notes_on_the_results": {"notes": ["The free electrons' plasma energy is 3.25 eV (3.1 across c and 3.6 along c). The plasmon is given for light polarised along c, where the crystal conducts best. That polarisation's ε₁ first rises through zero at 0.46 eV, but with an ε₂ of 60 that is too damped to count as a plasmon. The lowest zero that is sharp, or has little loss, is the plasmon at 10.10 eV.", "For light polarised along c, the ε₂ of the transitions between bands is already over 1 at 0.3 eV, the lowest energy that is looked at, so no onset is given. A clear window, in which it stays under 1 just above the plasmon, is looked for only where the plasmon lies under 5 eV.", "At 633 nm, depending on the polarisation, it reflects 58% across c and 61% along c, a contrast of 2 points by the unrounded values.", "The absorption of a small sphere of it in water has no strong, clear peak between 0.5 and 5 eV, but rises to 56 μm² per μm³ by 5 eV. The sphere's plasmon needs ε₁ near −3.5 and a small ε₂.", "From 0.87 eV to 1.17 eV, ε₁ is negative for one polarisation and positive for another, and that is the widest of several such stretches. But to count as hyperbolic it has to be larger in size than ε₂ in both, and no such range is 0.05 eV wide. Within that stretch it comes nearest at 1.00 eV, where ε is 20 + 44i across c and −11 + 48i along c."]}, "run_times": {"this_property": ["r²SCAN single point with independent-particle optics (6 atoms, 9×9×9 k-mesh, 123 bands, k·p interpolation between the k-points): 77 s on 4 vCPUs (AMD EPYC)."]}}